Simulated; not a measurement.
{"formula": "PbTi2O6", "space_group": "C2/m", "property": "surface energy and band edges", "of": {"face": "(1 0 -1)", "termination": "O, with O at 0.34 Å and Ti at 0.75 Å beneath it as cut"}, "method": {"name": "r²SCAN on a slab, with HSE06 for the band edges that are marked so", "program": "dft", "known_error": "In our tests on ten faces, ionisation energies were on average 0.4 eV off in HSE06 and 0.8 in r²SCAN, and up to 1.1 and 1.7 too low (MgO), and seven faces' affinities 0.3 and 0.4 eV off on average, and up to 0.9 and 1.2; the surface energy is untested."}, "notes": ["The band edges are the crystal's own, and leave out the face's states in the gap.", "The cut breaks 6.0 Pb–O (2.13 Å) and 6.0 Ti–O (2.09 Å) bonds per nm², for the two new faces together.", "The slab is bare and stoichiometric. A learned potential (PET-OMat) chose its cut and starting positions, from which r²SCAN relaxed it, with its middle held. A reconstruction may have been missed.", "The remaining notes are on the crystal's structure and ground state.", "The gap in r²SCAN is typically 20 to 30% too narrow, by our tests."], "values": {"surface_energy_J_per_m2": 0.84, "ionisation_energy_eV": 7.55, "electron_affinity_eV": 6.15, "ionisation_energy_hse06_eV": 8.2, "electron_affinity_hse06_eV": 5.98, "gap_at_face_eV": 0.87, "filled_surface_states_above_valence_top_eV": 0.25, "empty_surface_states_below_conduction_bottom_eV": 0.28, "tensile_surface_stress_averaged_over_directions_N_per_m": 3.0, "outer_atoms_move_out_from_slab_middle_A": {"O": 0.01}}, "structure": {"cell": {"a": 9.827, "b": 3.657, "c": 6.711, "beta": 115.84}, "sites": [["Pb", "2a", 0, 0, 0], ["Ti", "4i", 0.177, 0, 0.6155], ["O", "4i", 0.0156, 0, 0.6932], ["O", "4i", 0.2899, 0, 0.4145], ["O", "4i", 0.3484, 0, 0.8946]], "relaxed_in": "r²SCAN", "starting_structure": "a calculated one, made by putting other elements into a structure from the Materials Project or the Crystallography Open Database and relaxing it with the learned potential PET-OMat", "slab": {"atoms": 54, "thickness_A": 19.4, "surface_cell": {"a": 3.66, "b": 9.17, "gamma": 90.0}}}, "ground_state": {"method": "r²SCAN", "program": "dft", "energy_above_hull_meV_per_atom": 17, "magnetic_order": "none"}, "notes_on_the_results": {"notes": ["The values leave out spin–orbit coupling, which takes the crystal's gap from 1.40 to 1.42 eV, and can move both band edges."]}, "run_times": {"this_property": ["The learned potential PET-OMat, first guess at the structure, which DFT may not use (9 atoms): 8 s on 4 vCPUs (Intel Xeon).", "The learned potential PET-OMat, screening and relaxations of candidate slabs, 3 runs (at most 128 atoms): from 55 s (1 face) to 4.2 min (13 faces) on 16 vCPUs, summing to 6.4 min.", "r²SCAN relaxation in a fixed cell, 2 runs (cell with vacuum, 7 steps): 32 s (36 atoms, 10 k-points) and 51 s (27 atoms, 25 k-points) on 4 vCPUs.", "r²SCAN relaxation in a fixed cell, 4 runs (cell with vacuum): from 27 s (54 atoms, 21 k-points, 6 steps) to 59 s (81 atoms, 12 k-points, 9 steps) on 16 vCPUs (AMD EPYC), summing to 2.5 min.", "r²SCAN single point, 6 runs: from 9 s (9 atoms, 352 k-points) to 84 s (27 atoms, 64 k-points, cell with vacuum) on 4 vCPUs, summing to 3.2 min.", "r²SCAN single point, 6 runs: from 10 s (9 atoms, 380 k-points) to 47 s (81 atoms, 20 k-points, cell with vacuum) on 16 vCPUs (AMD EPYC), summing to 3.0 min.", "r²SCAN single point with band energies (54 atoms, 32 k-points, bands at 21 k-points, cell with vacuum): 40 s on 16 vCPUs (AMD EPYC).", "r²SCAN single point with band energies, 2 runs (9 atoms, bands at 1 k-point): 4 s (81 k-points) and 5 s (144 k-points) on 4 vCPUs.", "HSE06 single point with band energies (9 atoms, 144 k-points, bands at 1 k-point): 25 s on 16 vCPUs (Intel Xeon).", "HSE06 single point (36 atoms, 10 k-points, cell with vacuum): 4.6 min on 16 vCPUs (AMD EPYC).", "r²SCAN single point with band energies, 2 runs (cell with vacuum): 56 s (81 atoms, 20 k-points, bands at 17 k-points) and 57 s (36 atoms, 64 k-points, bands at 43 k-points) on 16 vCPUs (AMD EPYC).", "r²SCAN single point (54 atoms, 6 k-points, cell with vacuum): 15 s on 16 vCPUs (AMD EPYC).", "r²SCAN single point (27 atoms, 25 k-points, cell with vacuum): 31 s on 4 vCPUs (AMD EPYC).", "HSE06 single point, 2 runs (cell with vacuum): 49 s (27 atoms, 25 k-points) and 95 s (54 atoms, 6 k-points) on 16 vCPUs (AMD EPYC).", "Together these used 6.3 vCPU-hours.", "These runs were for 3 cuts of its faces together."]}}